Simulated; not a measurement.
{"formula": "TaNbPtAu", "space_group": "P4mm", "property": "plasma frequency and Fermi velocity", "method": {"name": "r²SCAN", "program": "The DFT code and BoltzTraP2 26.3.1", "known_error": "In our tests on 28 metals, its plasma frequencies missed the measured ones by 13% in the median and were mostly too high, most of all in the magnets Fe and FeSn, at 1.7 and 2.6 times the measured."}, "notes": ["BoltzTraP2 interpolated the bands from 288 irreducible k-points. The sums over the Fermi surface are at 300 K, without spin–orbit coupling. The plasma frequency is Drude's, unscreened. All electrons are taken to have one mean free path λ, which isn't calculated. Correlations that make electrons heavier are left out."], "structure": {"cell": {"a": 3.375, "c": 6.035}, "sites": [["Ta", "1a", 0, 0, 0], ["Nb", "1b", 0.5, 0.5, 0.2867], ["Pt", "1b", 0.5, 0.5, 0.7866], ["Au", "1a", 0, 0, 0.523]], "relaxed_in": "r²SCAN", "starting_structure": "a calculated one from the Alexandria database"}, "values": {"plasma_frequency_eV": 3.39, "rms_fermi_velocity_1e5_m_per_s": 2.68, "resistivity_times_mean_free_path_1e-16_ohm_m2": 12.7, "lowest_plasma_frequency_eV": 2.29, "highest_plasma_frequency_eV": 3.83, "resistivity_times_mean_free_path_along_best_axis_1e-16_ohm_m2": 10.2, "resistivity_times_mean_free_path_along_worst_axis_1e-16_ohm_m2": 24.2}, "ground_state": {"method": "r²SCAN", "program": "dft", "energy_above_hull_meV_per_atom": 73, "magnetic_order": "none"}, "notes_on_the_results": {"notes": ["The plasma frequency is 3.83 eV in the ab plane and 2.29 along c, with a root mean square of 3.39. On their own k-mesh, these sums have 1.06 states per eV and atom at the Fermi level.", "The resistivity times λ is 10.2 × 10⁻¹⁶ Ω m² in the ab plane and 24.2 along c, with a harmonic mean of 12.7."]}, "run_times": {"this_property": ["r²SCAN single point with band energies, 3 runs (4 atoms, 640 k-points): from 20 s (bands at 108 k-points) to 36 s (bands at 320 k-points) on 4 vCPUs (Intel Xeon), summing to 79 s.", "BoltzTraP2, band interpolation and Boltzmann transport, 2 runs (4 atoms, 4 bands): 3 s (108 irreducible k-points) and 3 s (288 irreducible k-points) on 4 vCPUs (AMD EPYC).", "Together these used 5.7 vCPU-minutes."]}}